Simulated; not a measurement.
{"formula": "CuMgGe2O6", "space_group": "C2/c", "property": "Raman spectrum", "method": {"name": "harmonic modes at Γ, from force constants by displacements in r²SCAN, and Raman tensors by perturbation theory in PBEsol, with Placzek's formula for a powder's areas at 532 nm and 300 K, off resonance", "program": "The DFT code, with our own scripts for the modes, their symmetries and their areas", "known_error": "In our tests on 11 magnets with a gap, ten of them with a U, half of 62 measured Raman lines were met within 1.2%, and nine in ten within 3.8%."}, "notes": ["Strongest means of largest area. Widths aren't calculated, and a narrow line may stand taller.", "At third order the DFT code takes a magnet only in a GGA without a U, whose gap is usually far too narrow, and the response may then be several times too large. So the lines' areas, the permittivity and any longitudinal frequency are unsettled, and nothing that rests on them counts as a value.", "Only a few kinds of bond are examined in naming a mode's motion, so it may also stretch others.", "Scattering by magnons is left out.", "Wavevectors q are in the reciprocal axes of the conventional cell.", "The remaining notes are on the crystal's structure and ground state.", "r²SCAN can choose the wrong magnetic order, or give one to a crystal that really has none."], "caution": "Some of these results are doubtful; see the notes after them.", "structure": {"cell": {"a": 9.754, "b": 9.026, "c": 5.156, "beta": 103.87}, "sites": [["Cu", "4e", 0, 0.2335, 0.25], ["Mg", "4e", 0, 0.592, 0.25], ["Ge", "8f", 0.199, 0.093, 0.7704], ["O", "8f", 0.115, 0.2469, 0.6068], ["O", "8f", 0.1175, 0.4131, 0.1343], ["O", "8f", 0.1391, 0.0667, 0.0694]], "relaxed_in": "r²SCAN", "starting_structure": "a calculated one from the Alexandria database"}, "values": {"lines_allowed_by_symmetry": 30, "strongest_line_cm-1": null, "strongest_line_percent_of_area": null, "strongest_line_efficiency_1e-9_per_cm_per_sr": null, "total_efficiency_1e-9_per_cm_per_sr": null, "lines": [{"frequency_cm-1": 103, "symmetry": "Ag", "area_percent_of_strongest": null, "kinetic_energy_and_motion": "Ge 66%, O 25%"}, {"frequency_cm-1": 109, "symmetry": "Bg", "area_percent_of_strongest": null, "kinetic_energy_and_motion": "Ge 44%, Cu 39%"}, {"frequency_cm-1": 129, "symmetry": "Bg", "area_percent_of_strongest": null, "kinetic_energy_and_motion": "Cu 61%, Ge 21%, O 16%"}, {"frequency_cm-1": 139, "symmetry": "Ag", "area_percent_of_strongest": null, "kinetic_energy_and_motion": "Cu 53%, Ge 33%"}, {"frequency_cm-1": 172, "symmetry": "Bg", "area_percent_of_strongest": null, "kinetic_energy_and_motion": "Cu 51%, O 37%"}, {"frequency_cm-1": 182, "symmetry": "Bg", "area_percent_of_strongest": null, "kinetic_energy_and_motion": "Ge 60%, O 24%"}, {"frequency_cm-1": 194, "symmetry": "Ag", "area_percent_of_strongest": null, "kinetic_energy_and_motion": "Ge 39%, O 26%, Cu 25%"}, {"frequency_cm-1": 214, "symmetry": "Ag", "area_percent_of_strongest": null, "kinetic_energy_and_motion": "Ge 60%, O 28%"}, {"frequency_cm-1": 234, "symmetry": "Bg", "area_percent_of_strongest": null, "kinetic_energy_and_motion": "O 54%, Mg 21%, Ge 20%"}, {"frequency_cm-1": 274, "symmetry": "Bg", "area_percent_of_strongest": null, "kinetic_energy_and_motion": "O 69%, Ge 23%"}, {"frequency_cm-1": 279, "symmetry": "Ag", "area_percent_of_strongest": null, "kinetic_energy_and_motion": "O 76%"}, {"frequency_cm-1": 283, "symmetry": "Bg", "area_percent_of_strongest": null, "kinetic_energy_and_motion": "O 47%, Mg 35%"}, {"frequency_cm-1": 304, "symmetry": "Bg", "area_percent_of_strongest": null, "kinetic_energy_and_motion": "O 59%, Mg 21%, Ge 18%"}, {"frequency_cm-1": 330, "symmetry": "Ag", "area_percent_of_strongest": null, "kinetic_energy_and_motion": "Mg 59%, O 33%"}, {"frequency_cm-1": 339, "symmetry": "Ag", "area_percent_of_strongest": null, "kinetic_energy_and_motion": "O 84%"}, {"frequency_cm-1": 373, "symmetry": "Ag", "area_percent_of_strongest": null, "kinetic_energy_and_motion": "O 88%"}, {"frequency_cm-1": 374, "symmetry": "Bg", "area_percent_of_strongest": null, "kinetic_energy_and_motion": "O 65%, Mg 28%"}, {"frequency_cm-1": 392, "symmetry": "Ag", "area_percent_of_strongest": null, "kinetic_energy_and_motion": "O 88%"}, {"frequency_cm-1": 418, "symmetry": "Bg", "area_percent_of_strongest": null, "kinetic_energy_and_motion": "O 38%, Mg 25%, Ge 24%"}, {"frequency_cm-1": 452, "symmetry": "Bg", "area_percent_of_strongest": null, "kinetic_energy_and_motion": "O 47%, Mg 44%"}, {"frequency_cm-1": 478, "symmetry": "Ag", "area_percent_of_strongest": null, "kinetic_energy_and_motion": "O 91%"}, {"frequency_cm-1": 501, "symmetry": "Bg", "area_percent_of_strongest": null, "kinetic_energy_and_motion": "O 86%"}, {"frequency_cm-1": 554, "symmetry": "Ag", "area_percent_of_strongest": null, "kinetic_energy_and_motion": "O 82%, Ge 16%"}, {"frequency_cm-1": 573, "symmetry": "Bg", "area_percent_of_strongest": null, "kinetic_energy_and_motion": "O 74%, Ge 25%; stretches Ge–O"}, {"frequency_cm-1": 722, "symmetry": "Bg", "area_percent_of_strongest": null, "kinetic_energy_and_motion": "O 87%; stretches Ge–O"}, {"frequency_cm-1": 726, "symmetry": "Ag", "area_percent_of_strongest": null, "kinetic_energy_and_motion": "O 91%; stretches Ge–O"}, {"frequency_cm-1": 790, "symmetry": "Ag", "area_percent_of_strongest": null, "kinetic_energy_and_motion": "O 82%, Ge 18%; stretches Ge–O"}, {"frequency_cm-1": 792, "symmetry": "Bg", "area_percent_of_strongest": null, "kinetic_energy_and_motion": "O 85%; stretches Ge–O"}, {"frequency_cm-1": 814, "symmetry": "Bg", "area_percent_of_strongest": null, "kinetic_energy_and_motion": "O 96%; stretches Ge–O"}, {"frequency_cm-1": 829, "symmetry": "Ag", "area_percent_of_strongest": null, "kinetic_energy_and_motion": "O 93%; stretches Ge–O"}], "optical_modes_by_where_symmetry_allows_them": {"Raman": "14Ag + 16Bg", "infrared": "13Au + 14Bu"}, "mean_electronic_permittivity_in_PBEsol": null}, "ground_state": {"method": "r²SCAN", "program": "dft", "energy_above_hull_meV_per_atom": 34, "magnetic_order": "antiferromagnetic"}, "notes_on_the_results": {"notes": ["By the unsettled areas, the line of largest area, at 478 cm⁻¹ and of symmetry Ag, has an efficiency of 978 × 10⁻⁹ per cm and steradian, and 16% of the area of all the lines. Together, they have 6092 × 10⁻⁹ per cm and steradian.", "The line at 373 cm⁻¹ is 77% as strong as the strongest, so the calculation's error could make them change places.", "In the vibration at 478 cm⁻¹, with the largest move of an atom taken as 0.1 Å, the first-order changes of length include 0.00 to +0.04 Å for Ge–O (1.73 to 1.79 Å long, and changing most at 1.79), +0.03 to +0.08 Å for Cu–O (1.92 to 2.15 Å long, and changing most at 1.92) and −0.09 to +0.03 Å for Mg–O (2.04 to 2.15 Å long, and changing most at 2.08).", "For the three strongest lines by the unsettled areas, the sites with at least 15% of the kinetic energy are: O1 (74%) in the Ag line at 478 cm⁻¹; O2 (57%) and O1 (20%) in the Ag line at 373 cm⁻¹; Ge (66%) and O3 (20%) in the Ag line at 103 cm⁻¹. An element's sites are numbered in the structure's order.", "With a least direct gap of only 0.44 eV in PBEsol, the Raman strengths are rough, and in our test a gap of 1.2 eV gave ZnO the wrong strongest line. They grow fast as a gap narrows, so any error in the gap shows in them, and a laser of 2.33 eV that is near the real gap, or above it, gives other strengths, by resonance.", "Its harmonic spectrum, by frozen waves, has a mode of 55i cm⁻¹ at the zone-boundary point q = (1, 0, 0), so the crystal may distort at 0 K, and all of this is for the undistorted structure.", "The remaining notes are on the crystal's structure and ground state.", "Without a U, the gap in r²SCAN of a compound with moments on an open d shell can be several times too narrow."]}, "run_times": {"this_property": ["r²SCAN finite-difference Γ-point phonons with their ground state (20 atoms, 96 k-points, spin-polarised): 20 min on 16 vCPUs (Intel Xeon).", "PBEsol single point (20 atoms, 48 k-points, spin-polarised): 53 s on 4 vCPUs (Intel Xeon).", "PBEsol single point (20 atoms, 180 k-points, spin-polarised): 12 s on 16 vCPUs (AMD EPYC).", "PBEsol DFPT Raman tensors and χ⁽²⁾ with their ground state (20 atoms, 80 k-points, 288-point k-mesh for the field's response in a reduced basis, spin-polarised): 88 min on 16 vCPUs (Intel Xeon).", "PBEsol single point with band energies, 3 runs (20 atoms, 180 k-points, spin-polarised): from 13 s (bands at 31 k-points) to 35 s (bands at 15 k-points) on 16 vCPUs, summing to 74 s.", "Together these used 29 vCPU-hours."]}}